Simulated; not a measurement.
{"reaction": "Si2Cl6 + H2O → SiCl3(OH) + SiHCl3", "what": "Exchange of SiCl3 in hexachlorodisilane (HCDS) with H2O, in the gas", "ligands": {"SiCl3": "trichlorosilyl", "OH": "hydroxo"}, "about": "Each species is calculated as one uncharged molecule in vacuum, in its lowest form found, whatever its form in a real solid, liquid or vapour. Molecules are chosen to fill series, and some have never been made.", "series": ["Exchange of X in SiCl3X with H2O, in the gas", "Exchange of SiCl3 in Si(SiCl3)Cl3 with a co-reactant, in the gas"], "method": {"program": "The DFT code, in Gaussian basis sets, with all electrons and scalar relativity (X2C).", "structures": "Shapes, conformers and spins were searched with the learned potential OrbMol-v2. The lowest few of each spin were then relaxed in PBE0-D3(BJ), which also gave the harmonic vibrations. That used x2c-TZVPPall on C and H, and the energies' basis on other atoms.", "energies": "Single points on those structures, each with a search for lower electronic states, in x2c-TZVPPall (quadruple zeta from K on) with added diffuse functions, and with no counterpoise correction. Open shells are unrestricted, and so is a singlet where that lowers it. Each species has the spin that is lowest in ωB97M-V, which is the main method. ωB97M(2) is a double hybrid.", "CCSD(T)": "On restricted Hartree–Fock orbitals, in x2c-TZVPPall, plus MP2's change on going to x2c-QZVPPall with added diffuse functions. Hf to Hg instead have cc-pwCVTZ-PP and cc-pwCVQZ-PP, with core potentials. The valence is correlated, with any shells just under it, and the rest is frozen. It isn't extrapolated to a complete basis.", "thermal_terms": "An ideal gas at 1 bar, of rigid rotors with PBE0-D3(BJ)'s unscaled harmonic vibrations. The entropy of modes under about 100 cm⁻¹ is damped by Grimme's formula. Only one conformer counts, so entropies and free energies of floppy molecules are rough. All the methods share these terms, and the spin–orbit shift.", "charges_and_bond_orders": "Intrinsic charges and spin populations come from the DFT code's own form of intrinsic atomic orbitals, and bond orders are Wiberg–Mayer indices in similar orbitals.", "spin_orbit_coupling": "Only degenerate radicals' first-order lowering is counted, from their PBE0 orbitals, or for a free atom from the DFT code's built-in PBE atom."}, "check_against_measurements": "This reaction counts as unchecked, as the check had too few cases like it. On 30 measured exchange enthalpies (nearly all the mean, per ligand, of replacing all of a centre's halides, methyls or hydrides with HF or water), ωB97M-V is off by a mean of 5 kJ/mol (11%), and passes the marks that were set beforehand.", "check_of_the_search": "Of 139 random reactions that were searched again, with 2.5 times the effort and other random starts, 0 of 263 species and 2 of 32 saddles came out over 4 kJ/mol lower. The largest fall in a barrier was 41 kJ/mol (13%). The reaction enthalpies moved by a mean of 0.1 kJ/mol (0.04%). That leaves out 1 whose repeat hadn't ended.", "products_less_reactants": {"enthalpy_at_298_K_kJ_per_mol": {"ωB97M-V": -113.7, "PBE0-D3(BJ)": -91.8, "r²SCAN-D4": -108.3, "ωB97M(2)": -113.3, "CCSD(T)": -112.1}, "agreement": "The 5 values agree on its sign. They span 22 kJ/mol, or 19% of ωB97M-V's.", "its_parts_kJ_per_mol": {"ωB97M-V electronic energy": -107.4, "spin–orbit shift": 0.0, "PBE0-D3(BJ) zero-point energy": 0.2, "heating to 298 K": -6.5}, "PBE0-D3(BJ)_entropy_at_298_K_J_per_mol_K": 32, "ωB97M-V_Gibbs_energy_at_1_bar_kJ_per_mol": {"298 K": -123, "500 K": -132, "700 K": -142}, "D3(BJ)_dispersion's_part_of_PBE0's_value_kJ_per_mol": 13.6}, "barrier": {"path": "One step, in the reactant's spin, in which one molecule of the co-reactant binds to the centre, and passes a hydrogen to the leaving ligand's donor atom. No other mechanism was searched, and one may be faster. Any complex of the two reactants isn't calculated here. Where a Lewis acid meets a base such as NH3 or H2O, the barrier from their complex can be higher by 100 kJ/mol or more.", "search": "It's the lowest found in 16 tries with the learned potential OrbMol-v2, refined in PBE0-D3(BJ). It was followed downhill to both sides in PBE0-D3(BJ) too.", "check_against_measurements": "This kind of step is unchecked, as the check had no such case. A check on 9 measured activation energies (of β-hydride elimination from alkyls of B, Al and Ga, and of the decay of SiH4, Si2H6 and GeH4) missed its marks, as only 5 gave a saddle in PBE0. With ωB97M-V added for such saddles, 9 of the same cases give one, and ωB97M-V is off by a mean of 10 kJ/mol (6.3%), and most on Si2H6, whose saddle lies under its products. Its changes between like molecules are 83% off, and too few are clear for a verdict.", "from_the_separate_reactants_to_the_saddle_without_tunnelling": {"enthalpy_at_298_K_kJ_per_mol": {"ωB97M-V": 143.6, "PBE0-D3(BJ)": 141.6, "r²SCAN-D4": 136.2, "ωB97M(2)": 154.0, "CCSD(T)": 159.6}, "agreement": "The 5 values agree on its sign. They span 23 kJ/mol, or 16% of ωB97M-V's.", "its_parts_kJ_per_mol": {"ωB97M-V electronic energy": 151.3, "spin–orbit shift": 0.0, "PBE0-D3(BJ) zero-point energy": -2.7, "heating to 298 K": -5.0}, "PBE0-D3(BJ)_entropy_at_298_K_J_per_mol_K": -137, "ωB97M-V_Gibbs_energy_at_1_bar_kJ_per_mol": {"298 K": 184, "500 K": 213, "700 K": 241}, "D3(BJ)_dispersion's_part_of_PBE0's_value_kJ_per_mol": -9.0}, "saddle_in_PBE0-D3(BJ)": {"imaginary_wavenumber_cm⁻¹": 727, "breaking": [{"bond": "O–H", "length_Å": 1.077, "order": 0.51}, {"bond": "Si–Si", "length_Å": 2.912, "order": 0.29}], "forming": [{"bond": "Si–H", "length_Å": 2.004, "order": 0.27}, {"bond": "Si–O", "length_Å": 1.774, "order": 0.52}], "moving_hydrogen's_intrinsic_charge_e": 0.31, "centre's_intrinsic_charge_e": 1.16, "atoms_Å": "Si 0.000 0.000 0.000; Cl 0.713 -1.075 -3.568; Si -0.163 -2.100 -2.011; Cl 0.941 -3.851 -1.812; Cl -2.032 -2.663 -2.700; Cl -1.199 1.011 -1.276; Cl -0.044 1.184 1.696; Cl 1.993 -0.129 -0.355; O -0.733 -1.390 0.824; H -0.531 -1.994 -0.044; H -0.461 -1.635 1.723"}}, "rates": {"method": "Transition-state theory for this one path, with no tunnelling or recrossing, for a free precursor molecule in 100 Pa of the co-reactant. It's capped where the step or its reverse would outrun the collisions of hard spheres 5 Å across. Where the two bind by over about 90 kJ/mol, most of the precursor can be held as their complex, and reacts more slowly than this. It's the forward rate alone, in the high-pressure limit, so a small molecule at a reactor's pressure can be far slower, and a surface far faster. The rates aren't checked against measurements, and an error of 10 kJ/mol changes one 8-fold at 300 °C. The methods share their entropies, whose error can be tenfold too, and isn't in the spread.", "200 °C": {"log10_of_the_rate_per_s": {"ωB97M-V": -13.1, "PBE0-D3(BJ)": -12.8, "r²SCAN-D4": -12.3, "ωB97M(2)": -14.2, "CCSD(T)": -14.8}, "spread_across_methods_in_powers_of_ten": 2.6, "in_ωB97M-V": {"set_by": "the saddle", "ΔH_kJ_per_mol": 144, "log10_of_the_prefactor_of_exp(−ΔH/RT)_per_s": 2.8}}, "300 °C": {"log10_of_the_rate_per_s": {"ωB97M-V": -10.2, "PBE0-D3(BJ)": -10.1, "r²SCAN-D4": -9.6, "ωB97M(2)": -11.2, "CCSD(T)": -11.7}, "spread_across_methods_in_powers_of_ten": 2.1, "in_ωB97M-V": {"set_by": "the saddle", "ΔH_kJ_per_mol": 144, "log10_of_the_prefactor_of_exp(−ΔH/RT)_per_s": 2.9}}, "400 °C": {"log10_of_the_rate_per_s": {"ωB97M-V": -8.2, "PBE0-D3(BJ)": -8.1, "r²SCAN-D4": -7.7, "ωB97M(2)": -9.0, "CCSD(T)": -9.5}, "spread_across_methods_in_powers_of_ten": 1.8, "in_ωB97M-V": {"set_by": "the saddle", "ΔH_kJ_per_mol": 145, "log10_of_the_prefactor_of_exp(−ΔH/RT)_per_s": 3.0}}}, "species": [{"species": "Si2Cl6", "name": "hexachlorodisilane (HCDS)", "formula": "Cl6Si2", "spin": "singlet", "starts_relaxed": {"by the learned potential": 16, "by DFT, until clearly higher": 3}, "in_PBE0-D3(BJ)": {"bonds_to_the_centre": [{"ligand": "SiCl3", "count": 1, "distances_Å": {"Si–Si": 2.329}, "bond_order": 0.79, "relaxed_force_constant_N_per_m": 182, "ligand's_intrinsic_charge_e": 0.0}, {"ligand": "Cl", "count": 3, "distances_Å": {"Si–Cl": 2.032}, "bond_order": 0.9, "relaxed_force_constant_N_per_m": 293, "ligand's_intrinsic_charge_e": -0.28}], "angles_degrees": {"Cl–Si–Cl": [110], "Cl–Si–Si": [109]}, "centre's_charge_e": {"intrinsic": 0.85, "Bader": 2.22}, "dipole_moment_D": 0.01, "highest_filled_level_eV": -8.73, "orbital_gap_eV": 7.58, "zero_point_energy_kJ_per_mol": 32.0, "entropy_at_298_K_J_per_mol_K": 446, "strongest_harmonic_infrared_bands_[cm⁻¹,km/mol]": [[171, 6], [239, 42], [462, 140], [611, 524]], "atoms_Å": "Si 0.000 0.000 0.000; Cl -0.511 -1.339 -3.262; Si -0.413 -1.884 -1.306; Cl 1.088 -3.229 -1.048; Cl -2.180 -2.715 -0.741; Cl -1.508 1.338 -0.259; Cl 0.100 -0.547 1.955; Cl 1.762 0.840 -0.565"}}, {"species": "H2O", "name": "water", "formula": "H2O", "smiles": "O", "spin": "singlet"}, {"species": "SiCl3(OH)", "name": "trichloro(hydroxy)silane", "formula": "HCl3OSi", "spin": "singlet", "starts_relaxed": {"by the learned potential": 24, "by DFT, until clearly higher": 3}, "in_PBE0-D3(BJ)": {"bonds_to_the_centre": [{"ligand": "Cl", "count": 2, "distances_Å": {"Si–Cl": 2.031}, "bond_order": 0.89, "relaxed_force_constant_N_per_m": 295, "ligand's_intrinsic_charge_e": -0.31}, {"ligand": "Cl", "count": 1, "distances_Å": {"Si–Cl": 2.017}, "bond_order": 0.92, "relaxed_force_constant_N_per_m": 316, "ligand's_intrinsic_charge_e": -0.29}, {"ligand": "OH", "count": 1, "distances_Å": {"Si–O": 1.616}, "bond_order": 0.81, "relaxed_force_constant_N_per_m": 520, "ligand's_intrinsic_charge_e": -0.42}], "angles_degrees": {"Cl–Si–Cl": [108, 110], "Cl–Si–O": [107, 111]}, "centre's_charge_e": {"intrinsic": 1.33, "Bader": 3.06}, "dipole_moment_D": 1.58, "highest_filled_level_eV": -9.34, "orbital_gap_eV": 8.69, "zero_point_energy_kJ_per_mol": 51.9, "entropy_at_298_K_J_per_mol_K": 352, "strongest_harmonic_infrared_bands_[cm⁻¹,km/mol]": [[287, 39], [611, 393], [828, 275], [963, 74], [3924, 135]], "atoms_Å": "Si 0.000 0.000 0.000; Cl 0.314 -1.390 -1.447; Cl -0.054 1.843 -0.818; Cl -1.779 -0.417 0.887; O 1.205 0.009 1.077; H 1.383 -0.793 1.570"}}, {"species": "SiHCl3", "name": "trichlorosilane", "formula": "HCl3Si", "smiles": "Cl[SiH](Cl)Cl", "spin": "singlet"}], "run_times": ["search over shapes, conformers and spins, with the learned potential OrbMol-v2, 4 runs (3 to 8 atoms): 13 to 44 s each on 4 vCPUs (AMD EPYC).", "PBE0-D3(BJ) relaxations and vibrations, in the DFT code (8 atoms): 213 s on 8 vCPUs (AMD EPYC).", "single points in four functionals, with PBE0's charges and bond orders, in the DFT code, 2 runs (8 to 11 atoms): 32 to 54 s each on 8 vCPUs (AMD EPYC).", "PBE0-D3(BJ) relaxations and vibrations, in the DFT code, 3 runs (3 to 6 atoms): 7 to 112 s each on 4 vCPUs (AMD EPYC).", "single points in four functionals, with PBE0's charges and bond orders, in the DFT code, 3 runs (3 to 6 atoms): 13 to 33 s each on 4 vCPUs (AMD EPYC).", "CCSD(T) in a triple-zeta basis, and MP2 in a quadruple-zeta one, in the DFT code, 2 runs (8 to 11 atoms): 58 to 189 s each on 16 vCPUs (AMD EPYC).", "CCSD(T) in a triple-zeta basis, and MP2 in a quadruple-zeta one, in the DFT code (3 atoms): 3 s on 4 vCPUs (AMD EPYC).", "CCSD(T) in a triple-zeta basis, and MP2 in a quadruple-zeta one, in the DFT code, 2 runs (5 to 6 atoms): 7 to 13 s each on 8 vCPUs (AMD EPYC).", "search for the saddle point, with the learned potential OrbMol-v2 (11 atoms): 123 s on 4 vCPUs (AMD EPYC).", "PBE0-D3(BJ) saddle search and vibrations, in the DFT code (11 atoms): 376 s on 8 vCPUs (AMD EPYC)."]}